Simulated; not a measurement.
{"formula": "Yb3Ge8", "space_group": "P-1", "property": "optical response and colour of a metal", "method": {"name": "r²SCAN", "program": "dft", "known_error": "In our tests on 21 metals, its reflectance near 633 nm missed the measured one by 4 percentage points in the median, but by 19 to 28 in copper, TiN and AuAl₂, and in an earlier test by 38 in VN."}, "notes": ["The spectrum is that of independent particles, without local fields or spin–orbit coupling. The free electrons' damping isn't calculated, but taken as 0.1 eV. The transitions between bands are smeared by 0.1 eV, and their lifetimes, which would smooth peaks and dips, are left out.", "A reflectance is a flat surface's at normal incidence, and the colour is that of its mirror reflection in daylight. They and ε are means over polarisations. The film is free-standing and has that mean ε, and the sunlight is AM1.5G. The sphere is far smaller than the wavelength, and a value for a range is a mean over photon energy. The dip is the lowest clear local minimum from 390 to 750 nm, and its place is only rough.", "Correlation, which makes the electrons of a narrow f band heavier, is left out, so the real plasma energies are probably lower. r²SCAN misplaces the f levels of Yb, so the transitions from or to them are unreliable.", "The lowest plasmon is taken as the first energy at which ε₁ rises through zero with an ε₂ under 2, or under 5 if that zero is sharp. The strongest peak of energy loss can lie far higher. Over 8 eV ε₁ often grazes zero, so the plasmon can be many eV wide, and another zero could have counted. Its energy hasn't been tested against measurement.", "The remaining notes are on the crystal's structure and ground state.", "r²SCAN binds trivalent Yb too weakly, by about 0.6 eV for each Yb atom beyond its usual error, and divalent YbCl₂ by 0.4, in our tests against measurement. It also puts Yb's filled 4f levels too high, which narrows the gap of a compound of divalent Yb or closes it."], "caution": "The crystal's structure or ground state is in some doubt; see the notes after the results.", "values": {"unscreened_plasma_energy_of_free_electrons_eV": 1.79, "least_unscreened_plasma_energy_over_polarisations_eV": 1.58, "polarisation_of_plasmon_and_onset": "in the direction in which the crystal conducts best", "lowest_plasmon_eV": 15.55, "interband_onset_eV": null, "reflectance_percent": {"450 nm": 51, "550 nm": 49, "633 nm": 49, "650 nm": 49}, "permittivity_at_633_nm": {"ε1": 10, "ε2": 19}, "dip_in_reflectance": {"wavelength_nm": 740, "reflectance_percent": 48}, "interband_ε2": {"0.5 eV": 42, "0.75 eV": 36, "1 eV": 24, "1.25 eV": 20, "1.5 eV": 20, "2 eV": 19, "3 eV": 23, "5 eV": 9.1}, "colour_CIELAB": {"L*": 75, "a*": 1, "b*": -2, "C*": 2}, "sunlight_absorbed_by_an_opaque_piece_percent": 49, "daylight_through_a_10_nm_film_percent": 22, "width_of_hyperbolic_range_eV": 0.0, "absorption_of_a_small_sphere_in_water_um2_per_um3": {"400 to 700 nm": 9.7, "700 to 1350 nm": 4.7}, "mean_interband_ε2_from_800_to_2500_nm": 27}, "structure": {"cell": {"a": 7.353, "b": 7.446, "c": 10.364, "alpha": 69, "beta": 70.39, "gamma": 64.64}, "sites": [["Yb", "2i", 0.162, 0.4076, 0.2262], ["Yb", "2i", 0.1715, 0.8199, 0.3721], ["Yb", "2i", 0.3192, 0.064, 0.7792], ["Ge", "2i", 0.1282, 0.8578, 0.074], ["Ge", "2i", 0.1704, 0.8038, 0.687], ["Ge", "2i", 0.1787, 0.4085, 0.93], ["Ge", "2i", 0.1784, 0.394, 0.5164], ["Ge", "2i", 0.3251, 0.0471, 0.4737], ["Ge", "2i", 0.3291, 0.0549, 0.0809], ["Ge", "2i", 0.3757, 0.6268, 0.9077], ["Ge", "2i", 0.3794, 0.4637, 0.6379]], "relaxed_in": "r²SCAN", "starting_structure": "a measured one from the Crystallography Open Database"}, "ground_state": {"method": "r²SCAN", "program": "dft", "energy_above_hull_meV_per_atom": 17, "magnetic_order": "none"}, "notes_on_the_results": {"notes": ["The free electrons' plasma energy is 1.79 eV (2.0 at 15° from c, 1.7 at 27° from a and 1.6 at 33° from b). The plasmon is given for light polarised in the direction in which the crystal conducts best. That polarisation's ε₁ first rises through zero at 0.57 eV, but with an ε₂ of 46 that is too damped to count as a plasmon. The lowest zero that is sharp, or has little loss, is the plasmon at 15.55 eV.", "For light polarised in the direction in which the crystal conducts best, the ε₂ of the transitions between bands is already over 1 at 0.3 eV, the lowest energy that is looked at, so no onset is given. A clear window, in which it stays under 1 just above the plasmon, is looked for only where the plasmon lies under 5 eV.", "The absorption of a small sphere of it in water has no strong, clear peak between 0.5 and 5 eV, but rises to 57 μm² per μm³ by 5 eV. The sphere's plasmon needs ε₁ near −3.5 and a small ε₂.", "From 0.38 eV to 0.57 eV, ε₁ is negative for one polarisation and positive for another, and that is the widest of several such stretches. But to count as hyperbolic it has to be larger in size than ε₂ in both, and no such range is 0.05 eV wide. Within that stretch it comes nearest at 0.49 eV, where ε is −9.3 + 56i at 21° from c and 7.0 + 39i at 41° from b.", "The remaining notes are on the crystal's structure and ground state.", "Spin–orbit coupling takes the ground state's density of states at the Fermi level from 0.64 to 1.73 per eV per atom. So large a change may come from a sharp peak, and is then unreliable."]}, "run_times": {"this_property": ["r²SCAN single point with independent-particle optics (22 atoms, 144 k-points, 36-point k-mesh for the optics, 349 bands, k·p interpolation between the k-points): 2.8 min on 16 vCPUs (AMD EPYC)."]}}